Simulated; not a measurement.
{"formula": "Fe4Pt5Ga", "space_group": "P4/mmm", "property": "relaxed structure and formation energy", "method": {"name": "r²SCAN", "program": "our DFT code", "known_error": "On magnetic metals in our tests, it missed measured formation enthalpies by 0.08 eV per atom and volumes by 2% on average. Its competing phases and elements may have used any of our builds. Put on one zero, their energies agreed within 0.13 meV per atom in nine of ten, but about one magnetic run in fifty ended in another state."}, "notes": ["A learned potential took the relaxation's first steps, and DFT finished it. No distortion of lower symmetry was looked for, except any that an order of spins or orbitals brings, so the crystal may be unstable against one.", "The values with spin–orbit coupling rest on a further run, with no atom moved and the spins started along c. All the others leave it out. In our tests on six compounds, our DFT code and VASP differed by 0.01 eV per atom on average in the coupling's effect on the formation energy.", "The hull is built from a list of measured and predicted phases of these elements, in the same method. Most of those were relaxed by a learned potential and then loosely by DFT, which in a few left the potential's cell as it was.", "In our tests the cohesive energies of 22 transition metals missed by 0.4 eV per atom on average, and a compound carries its elements' errors in proportion.", "The states at the Fermi level are averaged over about 0.1 eV.", "A label such as Fe1 counts that element's sites, in the structure's order.", "The formation energy is relative to ferromagnetic bcc Fe, fcc Pt and α-Ga.", "Our list of phases has no other structure of this formula, so none was compared.", "r²SCAN puts the magnetic metals Cr, Fe and Co too low in energy beside many of their compounds, so one that has been made can seem unstable, most of all where that element is among its competing phases. In our tests, the formation energies of CoSb, Co₂P, Zr₂Co, HfCo₂, FeGe, FeSi and Cr₃Si lay about 0.1 to 0.2 eV per atom above measured ones, but those of Pt's alloys with Cr or Fe (CrPt₃, FePt, FePt₃ and Fe₃Pt) lay about as far below.", "r²SCAN can give a metal moments that are too large, or that the real one lacks, and can choose the wrong order."], "values": {"formation_energy_eV_per_atom": -0.384, "energy_above_hull_meV_per_atom": 30, "cohesive_energy_eV_per_atom": 5.37, "band_gap_eV": 0.0, "states_at_fermi_level_per_eV_per_atom": 0.51, "unenhanced_sommerfeld_coefficient_mJ_per_K2_per_mol_of_atoms": 1.2, "density_g_per_cm3": 14.99, "volume_Å3_per_atom": 14.06, "magnetic_order": "antiferromagnetic", "kind_of_order_is_decided_in_this_method": true, "net_moment_μB_per_formula_unit": 0.0, "formation_energy_with_spin_orbit_eV_per_atom": -0.366, "band_gap_with_spin_orbit_eV": 0.0, "states_at_fermi_level_with_spin_orbit_per_eV_per_atom": 0.52, "dimensions_of_bonding": 3, "is_polar": false, "nearest_neighbours_Å": {"Pt–Ga": 2.67, "Fe–Pt": 2.68}, "neighbours": {"Fe1": "8 Pt at 2.68 Å and 4 Fe at 2.76 Å [cuboctahedron]", "Fe2": "8 Pt (4 at 2.68 and 4 at 2.72 Å) and 4 Fe at 2.76 Å [cuboctahedron]", "Pt1": "8 Fe at 2.68 Å and 4 Pt at 2.76 Å [cuboctahedron]", "Pt2": "8 Fe at 2.68 Å and 4 Pt at 2.76 Å [cuboctahedron]", "Pt3": "4 Ga at 2.67 Å, 4 Fe at 2.72 Å and 4 Pt at 2.76 Å [cuboctahedron]", "Ga": "8 Pt at 2.67 Å and 4 Ga at 2.76 Å [cuboctahedron]"}, "shortest_distances_of_other_pairs_Å": {"Fe–Ga": 3.72}, "lowest_mixture_of_other_formulas": [{"formula": "FePt", "space_group": "P4/mmm", "share_of_atoms": 0.8, "formation_energy_eV_per_atom": -0.341, "structure_is_from": "the Materials Project"}, {"formula": "PtGa", "space_group": "P6_3/mmc", "share_of_atoms": 0.2, "formation_energy_eV_per_atom": -0.708, "structure_is_from": "Alexandria"}], "energy_above_that_mixture_meV_per_atom": 30}, "structure": {"cell": {"a": 2.758, "c": 18.483}, "sites": [["Fe", "2g", 0, 0, 0.0998], ["Fe", "2g", 0, 0, 0.2989], ["Pt", "1c", 0.5, 0.5, 0], ["Pt", "2h", 0.5, 0.5, 0.1996], ["Pt", "2h", 0.5, 0.5, 0.4016], ["Ga", "1b", 0, 0, 0.5]], "relaxed_in": "r²SCAN", "before_relaxation": {"source": "a calculated one from the Alexandria database", "space_group": "P4/mmm", "cell": {"a": 2.777, "c": 18.474}, "sites": [["Fe", "2g", 0, 0, 0.0992], ["Fe", "2g", 0, 0, 0.298], ["Pt", "1c", 0.5, 0.5, 0], ["Pt", "2h", 0.5, 0.5, 0.1994], ["Pt", "2h", 0.5, 0.5, 0.3993], ["Ga", "1b", 0, 0, 0.5]]}}, "run_times": {"relaxation_and_ground_state": ["The learned potential PET-OMat, first guess at the structure, which DFT may not use (10 atoms): 8 s on 4 vCPUs (Intel Xeon).", "Our DFT code, r²SCAN single point, 11 runs (10 atoms): from 12 s (64 k-points, spin-polarised) to 57 s (392 k-points, spin-polarised, light settings) on 4 vCPUs (AMD EPYC), summing to 6.7 min.", "Our DFT code, r²SCAN single point, 20 runs (spin-polarised): from 12 s (10 atoms, 676 k-points) to 66 s (40 atoms, 128 k-points, light settings) on 16 vCPUs (AMD EPYC), summing to 6.7 min.", "Our DFT code, r²SCAN relaxation (10 atoms, 256 k-points, spin-polarised, 5 steps): 13 s on 16 vCPUs (AMD EPYC).", "Our DFT code, r²SCAN single point, 4 runs (20 atoms, spin-polarised): from 31 s (196 k-points, light settings) to 33 s (200 k-points, light settings) on 16 vCPUs (AMD EPYC), summing to 2.1 min.", "Our DFT code, r²SCAN relaxation (20 atoms, 169 k-points, spin-polarised, 6 steps): 2.4 min on 16 vCPUs (AMD EPYC).", "Our DFT code, r²SCAN single point with band energies (20 atoms, 338 k-points, bands at 128 k-points, spin-polarised): 48 s on 16 vCPUs (AMD EPYC).", "Our DFT code, r²SCAN single point with density of states (20 atoms, 121 k-points, 968-point k-mesh for the density of states, spin-polarised): 39 s on 16 vCPUs (AMD EPYC).", "Our DFT code, r²SCAN+SOC single point with density of states (20 atoms, 121 k-points, 968-point k-mesh for the density of states): 2.5 min on 16 vCPUs (AMD EPYC).", "Together these used 4.5 vCPU-hours."]}}